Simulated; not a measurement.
{"case": "B in place of Si at the interface of C54-TiSi₂(311) on Si(111)", "method": "The results below are calculated by density functional theory, and not measured. Each follows the name of its functional. The learned potential PET-MAD relaxed 311 starting structures. From its lowest and displacements of the best, r²SCAN in our DFT code (PAW, 500 eV, Gaussian smearing of 0.1 eV) relaxed 32 to 0.02 eV/Å on a shifted 3×2 k-mesh, and gave the listed sites' values on 6×4. The slab has a dipole correction. Its two ends are held, at the distance that PET-MAD's relaxation or else the clean cell gave, unless r²SCAN's stress across it was over 0.3 GPa and so reset that. HSE06, also in our DFT code, ran on the whole cell at r²SCAN's structures. Its value is its difference from r²SCAN on 4×3, added to r²SCAN's. Taking that on 3×2 instead moves the energies and shifts that are given by up to 0.01 eV. For 5 of HSE06's sites our DFT code warned that a state with a gap or unpaired electrons might lie lower, which wasn't pursued. Band edges are the bulk crystal's in the same functional, placed in the cell by the potential at its atoms. For the lower density, only each region's lowest site, and any undistorted rival of a distorted one, were relaxed again by r²SCAN in a wider cell, with spin where they had it and values on 2×3. The meshes leave a change of under about 0.03 eV between the densities unresolved. A site has spin only where a moment is given. Nothing has spin–orbit coupling.", "check_against_measurements": "This method failed its check against measurements: r²SCAN missed 14 segregation and partition energies at silicides and germanides by 0.46 eV (root mean square), against 0.28 eV for guessing zero, though nearly all of those rest on one study each and about half weren't at equilibrium. Its shifts at the lowest site missed 22 measured changes in the effective barrier, mostly at unknown densities of dopant, by 0.26 eV, against 0.29 eV for guessing no change, and had the right sign for only 11 of the 15 that were 0.1 eV or more. No measurement tested the segregation energy from the semiconductor's interior, which site is lowest, the barriers themselves, or any value in HSE06 or at the lower density.", "numerical_checks": "In 24 cases at contacts, r²SCAN single points in VASP came within 0.08 eV of our DFT code's for one segregation energy each and any shift, and a finer k-mesh moved those by up to 0.04 eV. A longer search found no lower site for that energy but for a form of Se in Si that only a dense sheet can take. A slab thinner by a fifth moved four dopants' energies at one contact by up to 0.07 eV from the semiconductor's interior and 0.13 eV from the metal's.", "limits": "This is one ordered interface at 0 K, with one dopant atom in each cell. It has no steps, dislocations, vacancies, clusters or second phases, which can dominate a real sample, and nothing tests whether so much of the dopant would dissolve.", "interface": "Calculated figures here are r²SCAN's, unless another method is named. C54-TiSi₂ (space group Fddd, with a = 8.23, b = 4.78 and c = 8.52 Å before straining) is laid with its (311) face on Si(111), and its [−1 2 1] direction along the semiconductor's [1 0 −1]. The semiconductor has r²SCAN's own lattice, and the contact is strained to fit it, by +1.2% along that direction and +4.1% across it, with a shear strain of 0.7%. That leaves it under a mean tension of 6.1 GPa, which a relaxed film lacks. That stress lowers a dopant's energy inside the contact by about 0.19 eV for each 5 Å³ that it adds, and does the opposite for one that shrinks the crystal. This orientation was picked because it fits a small cell, and needn't be the one in which a real film grows. The Si ends in a plane of 6 Si. The next plane has 8 Si and 4 Ti, and the one over it 8 Si and 4 Ti. The bonds from the semiconductor to the contact, up to 1.2 times the sum of the covalent radii, are 10 Si–Ti of 2.58 to 3.19 Å and 5 Si–Si of 2.35 to 2.54 Å. The slab has 29 Å of the semiconductor under 14 Å of the contact. The contact's far face is held on the strained crystal's sites, and is bare. Hydrogen closes every bond of the semiconductor's far face. The learned potential PET-MAD searched over where each crystal ends and how the two lie, with single atoms of Ti and Si added or removed, and r²SCAN relaxed 10 of its lowest structures. The lowest of those was taken. Short anneals with that potential then found no lower arrangement of the same atoms. The search may have missed a lower structure, and kept only abrupt ones, so any mixing or further reaction of the two crystals is left out. The structure wasn't compared with a measured one.", "definitions": "The segregation energy is that of the cell with B on the lowest site found at the interface, less that with it on the lowest found in one side's interior, both in place of Si. It is negative where the dopant prefers the interface, which reaches from about 4.6 Å under the boundary to 4.5 Å over it. The boundary is the height at which Si, below, meets C54-TiSi₂. The energies in sites count from that lowest site at the interface. Every cell is neutral and has one dopant, so in an interior too the dopants form a sheet. Its carriers can pass to the other side, 1 to 2 nm away, so that reference isn't a bulk crystal's at a set Fermi level. The shift is the doped cell's barrier for electrons less the clean cell's, from the electrostatic potential at the deep atoms of each side, so that it includes any band bending in the first 1 to 2 nm. The barrier for holes changes by as much the other way. A barrier lies between the Fermi level and a band edge of bulk Si, and is negative where the Fermi level is in that band. B was also tried in place of Ti or as an interstitial, with DFT only where the potential put that near the lowest. Sites that replace different atoms are compared at the chemical potentials that the crystals Si and TiSi₂ set.", "warnings": ["In r²SCAN the fit leaves C54-TiSi₂ under a mean tension of 6.1 GPa, which can move a misfitting dopant's energy there by tenths of an eV from a relaxed film's.", "Some of these results are doubtful; see the notes after them."], "dopant_density_in_1e14_per_cm2": 1.3, "segregation_energy_eV": {"from the interior of Si": {"r2SCAN": -0.74, "HSE06": -0.94}, "from the interior of C54-TiSi₂": {"r2SCAN": -1.63, "HSE06": -1.9}}, "electron_barrier_shift_eV": {"r2SCAN": 0.12, "HSE06": 0.14}, "lowest_site_at_the_interface": {"relaxed_in": "r2SCAN", "place": "the first atomic layer of Si", "sort": "in place of Si", "height_over_the_boundary_A": -1.0, "neighbours": "4 Si at 2.09 to 2.13 Å and 2 Ti at 2.72 to 2.96 Å", "replaces_atom": 122}, "partition_energy_eV": {"inside C54-TiSi₂ less inside Si": {"r2SCAN": 0.89, "HSE06": 0.96}}, "barriers_eV": {"r2SCAN": {"clean": {"for electrons": 0.29, "for holes": 0.49}, "doped": {"for electrons": 0.41, "for holes": 0.37}}, "HSE06": {"clean": {"for electrons": 0.42, "for holes": 0.73}, "doped": {"for electrons": 0.56, "for holes": 0.59}}}, "at_a_lower_density_in_r2SCAN": {"dopant_density_in_1e14_per_cm2": 0.43, "segregation_energy_eV": {"from the interior of Si": -0.54, "from the interior of C54-TiSi₂": -1.62}, "electron_barrier_shift_eV": 0.04, "neighbours_at_the_interface": "4 Si at 2.08 to 2.11 Å and 2 Ti at 2.73 to 2.99 Å"}, "over_all_sorts_of_site_in_r2SCAN": {"lowest_sort": {"at the interface": "in place of Si", "inside Si": "in place of Si", "inside C54-TiSi₂": "as an interstitial"}, "segregation_energy_eV": {"from the interior of Si": -0.74, "from the interior of C54-TiSi₂": -0.16}, "electron_barrier_shift_eV": 0.12}, "sites": [{"relaxed_in": "r2SCAN", "place": "the interior of Si", "sort": "in place of Si", "height_over_the_boundary_A": -14.5, "neighbours": "4 Si at 2.07 to 2.11 Å", "replaces_atom": 52, "counts_as_the_interface": false, "energy_eV": {"r2SCAN": 0.74, "HSE06": 0.94}, "raises_the_upper_ends_levels_against_the_lowers_by_eV": {"r2SCAN": -0.56}}, {"relaxed_in": "r2SCAN", "place": "the sixth atomic layer of Si", "sort": "in place of Si", "height_over_the_boundary_A": -8.2, "neighbours": "4 Si at 2.08 to 2.10 Å", "replaces_atom": 56, "counts_as_the_interface": false, "energy_eV": {"r2SCAN": 0.54}, "raises_the_upper_ends_levels_against_the_lowers_by_eV": {"r2SCAN": -0.51}}, {"relaxed_in": "r2SCAN", "place": "the third atomic layer of Si", "sort": "in place of Si", "height_over_the_boundary_A": -4.4, "neighbours": "4 Si at 2.01 to 2.09 Å", "replaces_atom": 104, "counts_as_the_interface": true, "energy_eV": {"r2SCAN": 0.12, "HSE06": 0.18}, "electron_barrier_shift_eV": {"r2SCAN": 0.45, "HSE06": 0.57}}, {"relaxed_in": "r2SCAN", "place": "the second atomic layer of Si", "sort": "in place of Si", "height_over_the_boundary_A": -2.1, "neighbours": "4 Si at 2.01 to 2.10 Å", "replaces_atom": 105, "counts_as_the_interface": true, "energy_eV": {"r2SCAN": 0.05, "HSE06": 0.09}, "electron_barrier_shift_eV": {"r2SCAN": 0.23, "HSE06": 0.28}}, {"relaxed_in": "r2SCAN", "place": "the second atomic layer of Si", "sort": "in place of Si", "height_over_the_boundary_A": -1.8, "neighbours": "4 Si at 2.11 to 2.18 Å and 1 Ti at 2.41 Å", "replaces_atom": 121, "counts_as_the_interface": true, "energy_eV": {"r2SCAN": 0.08}, "electron_barrier_shift_eV": {"r2SCAN": 0.19}}, {"relaxed_in": "r2SCAN", "place": "the first atomic layer of Si", "sort": "in place of Si", "height_over_the_boundary_A": -1.2, "neighbours": "4 Si at 2.06 to 2.10 Å", "replaces_atom": 118, "counts_as_the_interface": true, "energy_eV": {"r2SCAN": 0.11}, "electron_barrier_shift_eV": {"r2SCAN": 0.13}}, {"relaxed_in": "r2SCAN", "place": "the first atomic layer of Si", "sort": "in place of Si", "height_over_the_boundary_A": -1.0, "neighbours": "4 Si at 2.09 to 2.13 Å and 2 Ti at 2.72 to 2.96 Å", "replaces_atom": 122, "counts_as_the_interface": true, "energy_eV": {"r2SCAN": 0.0, "HSE06": 0.0}, "electron_barrier_shift_eV": {"r2SCAN": 0.12, "HSE06": 0.14}}, {"relaxed_in": "r2SCAN", "place": "the interior of C54-TiSi₂", "sort": "in place of Si", "height_over_the_boundary_A": 7.5, "neighbours": "3 Si at 2.29 to 2.36 Å and 5 Ti at 2.62 to 2.87 Å", "replaces_atom": 191, "counts_as_the_interface": false, "energy_eV": {"r2SCAN": 1.7}}, {"relaxed_in": "r2SCAN", "place": "the interior of C54-TiSi₂", "sort": "in place of Si", "height_over_the_boundary_A": 8.9, "neighbours": "3 Si at 1.99 to 2.14 Å and 3 Ti at 2.41 to 2.57 Å", "replaces_atom": 190, "moved_off_that_site_A": 1.5, "counts_as_the_interface": false, "energy_eV": {"r2SCAN": 1.63, "HSE06": 1.9}}, {"relaxed_in": "r2SCAN", "place": "the interior of C54-TiSi₂", "sort": "as an interstitial", "height_over_the_boundary_A": 11.3, "neighbours": "4 Si at 2.00 to 2.06 Å and 4 Ti at 2.51 to 2.66 Å", "counts_as_the_interface": false, "energy_eV": {"r2SCAN": 0.24}}, {"relaxed_in": "r2SCAN", "place": "the interior of C54-TiSi₂", "sort": "as an interstitial", "height_over_the_boundary_A": 11.9, "neighbours": "4 Si at 2.01 to 2.06 Å and 4 Ti at 2.51 to 2.67 Å", "counts_as_the_interface": false, "energy_eV": {"r2SCAN": 0.16}}], "change_in_an_electrons_potential_energy": {"about": "In r²SCAN, with the dopant on that lowest site: the median over the other atoms in slices of 4 Å, against the deep atoms of Si.", "height_over_the_boundary_A": [-30, -27, -23, -18, -14, -10, -6, -2, 2, 6, 9, 14], "eV": [0.0, 0.0, 0.0, 0.0, 0.0, 0.01, 0.01, -0.06, -0.11, -0.11, -0.12, -0.12]}, "structures": {"about": "Cartesian positions in Å, both relaxed in r²SCAN. The doped one has the lowest site at the interface, and began from PET-MAD's relaxed structure. Atoms count from 1.", "cell": [[-7.6993, 0.0, 0.0], [1.9248, -10.0016, 0.0], [0.0, 0.0, 59.6042]], "boundary_z": 38.16, "held_atoms": [1, 2, 8, 9, 15, 16, 22, 23, 29, 30, 36, 37, 43, 44, 45, 46, 47, 48, 181, 182, 183, 184, 185, 186, 205, 206, 207, 208, 209, 210], "clean": ["Si -0.005 -6.665 7.995", "Si -5.780 -5.554 8.754", "Si -5.777 -5.553 11.109", "Si -3.852 -4.442 11.896", "Si -3.850 -4.442 14.253", "Si -1.925 -3.331 15.039", "Si -1.923 -3.331 17.396", "Si -1.930 -3.331 7.995", "Si -0.005 -2.219 8.755", "Si -0.002 -2.219 11.110", "Si -5.777 -1.108 11.897", "Si -5.774 -1.108 14.254", "Si -1.925 -9.999 15.041", "Si -1.922 -9.998 17.399", "Si -3.855 -6.665 7.995", "Si -1.930 -5.553 8.755", "Si -1.927 -5.553 11.110", "Si -0.002 -4.443 11.897", "Si 0.000 -4.442 14.254", "Si -5.774 -3.331 15.040", "Si -5.772 -3.331 17.397", "Si -5.780 -3.331 7.995", "Si -3.855 -2.220 8.755", "Si -3.852 -2.219 11.110", "Si -1.927 -1.108 11.897", "Si -1.925 -1.108 14.254", "Si 1.925 -9.999 15.040", "Si 1.927 -9.998 17.398", "Si 1.920 -9.999 7.996", "Si -3.855 -8.887 8.755", "Si -3.852 -8.887 11.110", "Si -1.927 -7.776 11.897", "Si -1.925 -7.776 14.254", "Si 0.000 -6.665 15.041", "Si 0.003 -6.665 17.399", "Si -1.930 -9.999 7.996", "Si -0.005 -8.887 8.755", "Si -0.002 -8.887 11.110", "Si -5.777 -7.776 11.897", "Si -5.775 -7.776 14.254", "Si -3.849 -6.665 15.040", "Si -3.847 -6.664 17.398", "H -0.006 -6.665 6.500", "H -1.930 -3.330 6.500", "H -3.855 -6.665 6.500", "H -5.780 -3.330 6.500", "H 1.920 -9.999 6.501", "H -1.930 -9.998 6.501", "Si 0.002 -2.221 18.182", "Si 0.005 -2.221 20.539", "Si -5.770 -1.110 21.323", "Si -5.767 -1.110 23.679", "Si -1.918 -10.000 24.461", "Si -3.841 0.002 26.814", "Si 0.009 -8.898 27.601", "Si 0.013 -8.905 29.954", "Si -5.770 -7.782 30.723", "Si 0.003 -8.887 18.186", "Si 0.005 -8.887 20.544", "Si -5.769 -7.776 21.330", "Si -5.766 -7.776 23.689", "Si -3.843 -6.662 24.479", "Si -3.843 -6.660 26.840", "Si -1.912 -5.556 27.627", "Si -1.909 -5.555 29.989", "Si 0.002 -4.428 30.797", "Si -3.847 -2.221 18.183", "Si -3.844 -2.221 20.540", "Si -1.919 -1.110 21.326", "Si -1.917 -1.111 23.683", "Si 0.009 0.000 24.467", "Si -7.688 -0.001 26.822", "Si -3.839 -8.890 27.604", "Si -3.837 -8.890 29.958", "Si -1.905 -7.797 30.741", "Si -3.847 -8.887 18.184", "Si -3.845 -8.887 20.542", "Si -1.921 -7.775 21.329", "Si -1.920 -7.774 23.686", "Si 0.007 -6.666 24.473", "Si 0.008 -6.667 26.831", "Si -5.773 -5.549 27.622", "Si -5.778 -5.544 29.981", "Si -3.842 -4.434 30.739", "Si -5.771 -5.554 18.186", "Si -5.769 -5.553 20.544", "Si -3.844 -4.442 21.332", "Si -3.841 -4.440 23.691", "Si -1.914 -3.332 24.478", "Si -1.910 -3.331 26.839", "Si 0.013 -2.216 27.630", "Si 0.019 -2.213 29.995", "Si -5.746 -1.100 30.770", "Si -1.922 -5.553 18.185", "Si -1.920 -5.552 20.543", "Si 0.005 -4.442 21.329", "Si 0.008 -4.442 23.688", "Si -5.767 -3.329 24.475", "Si -5.765 -3.327 26.835", "Si -3.836 -2.214 27.612", "Si -3.829 -2.212 29.968", "Si -1.910 -1.112 30.788", "Si -5.774 -7.790 33.065", "Si -3.840 -6.678 33.782", "Si -3.822 -6.613 36.098", "Si -1.895 -5.645 37.032", "Si -0.009 -4.413 33.170", "Si -5.750 -3.319 33.932", "Si -5.720 -3.273 36.301", "Si -3.899 -2.225 37.466", "Si -1.898 -7.793 33.095", "Si 0.013 -6.664 33.854", "Si 0.045 -6.677 36.198", "Si -5.753 -5.545 36.970", "Si -3.858 -4.438 33.085", "Si -1.975 -3.354 33.979", "Si -1.959 -3.311 36.371", "Si 0.027 -2.187 37.013", "Si -5.744 -1.105 33.135", "Si -3.814 -0.003 33.952", "Si -3.743 -0.004 36.336", "Si 0.174 -8.879 37.071", "Si -1.901 -1.131 33.165", "Si -5.744 -9.991 33.901", "Si -5.620 -9.974 36.257", "Si -3.748 -8.755 37.034", "Ti -0.585 -0.309 39.518", "Ti -2.727 -4.400 39.128", "Si -2.671 -1.862 39.653", "Si -5.151 -3.692 39.618", "Si -0.505 -2.902 39.192", "Si -5.870 -1.144 39.292", "Ti -2.636 -8.344 41.699", "Ti -6.647 -2.582 41.297", "Si -4.844 -9.995 41.819", "Si -1.324 -1.669 41.788", "Si -4.409 -0.908 41.263", "Si -0.223 -9.242 41.332", "Ti 1.183 -6.410 44.045", "Ti -2.875 -0.623 43.548", "Si -1.046 -8.055 44.082", "Si -3.338 -9.756 44.017", "Si 1.277 -8.969 43.523", "Si -4.125 -7.315 43.566", "Ti 0.369 -5.284 39.558", "Ti -1.804 -9.588 38.938", "Si -1.866 -6.865 39.484", "Si -4.200 -8.688 39.406", "Si 0.282 -7.881 39.244", "Si -4.886 -6.035 39.141", "Ti -3.541 -3.333 41.757", "Ti -5.676 -7.571 41.178", "Si -5.774 -5.000 41.865", "Si -0.390 -6.683 41.729", "Si -3.433 -5.894 41.279", "Si -1.154 -4.240 41.383", "Ti 0.225 -1.395 44.049", "Ti -1.895 -5.629 43.549", "Si -2.006 -3.050 44.100", "Si -4.299 -4.763 44.017", "Si 0.313 -3.971 43.532", "Si -5.082 -2.299 43.587", "Ti -2.744 -4.474 46.310", "Ti -4.871 -8.693 45.804", "Si -4.969 -6.126 46.361", "Si 0.439 -7.808 46.278", "Si -2.665 -7.044 45.759", "Si -0.352 -5.357 45.844", "Ti -6.671 -2.546 48.572", "Ti -1.094 -6.762 48.063", "Si -1.200 -4.192 48.609", "Si -3.480 -5.863 48.547", "Si -6.568 -5.115 48.041", "Si -4.277 -3.416 48.095", "Ti -2.899 -0.589 50.856", "Ti -5.016 -4.821 50.359", "Si -5.063 -2.253 50.893", "Si 0.284 -3.974 50.809", "Si -2.791 -3.169 50.309", "Si -0.483 -1.494 50.405", "Ti -4.902 -8.685 53.062", "Ti -1.255 -2.908 52.556", "Si -1.350 -0.335 53.104", "Si -3.643 -2.025 53.033", "Si -6.732 -1.256 52.513", "Si -2.514 -9.568 52.584", "Ti -1.781 -9.472 46.307", "Ti -5.828 -3.692 45.814", "Si -5.926 -1.121 46.362", "Si -0.515 -2.813 46.288", "Si -3.613 -2.041 45.768", "Si -1.316 -0.356 45.839", "Ti -5.710 -7.545 48.574", "Ti -2.056 -1.761 48.064", "Si -0.240 -9.191 48.608", "Si -4.445 -0.860 48.547", "Si -7.531 -0.113 48.039", "Si -3.319 -8.417 48.092", "Ti -1.937 -5.592 50.855", "Ti -4.053 -9.821 50.362", "Si -4.098 -7.254 50.894", "Si 1.243 -8.979 50.807", "Si -1.828 -8.170 50.308", "Si 0.481 -6.492 50.409", "Ti -5.864 -3.684 53.062", "Ti -0.293 -7.909 52.556", "Si -0.388 -5.336 53.104", "Si -2.681 -7.026 53.033", "Si -5.769 -6.257 52.513", "Si -3.476 -4.567 52.584"], "doped": ["Si -0.005 -6.665 8.153", "Si -5.780 -5.554 8.913", "Si -5.780 -5.551 11.267", "Si -3.856 -4.439 12.053", "Si -3.856 -4.437 14.409", "Si -1.931 -3.326 15.194", "Si -1.932 -3.324 17.550", "Si -1.930 -3.331 8.154", "Si -0.005 -2.219 8.914", "Si -0.006 -2.216 11.268", "Si -5.780 -1.105 12.054", "Si -5.781 -1.103 14.411", "Si -1.931 -9.993 15.196", "Si -1.931 -9.991 17.553", "Si -3.855 -6.665 8.154", "Si -1.930 -5.553 8.913", "Si -1.930 -5.550 11.267", "Si -0.006 -4.439 12.054", "Si -0.006 -4.437 14.410", "Si -5.781 -3.326 15.195", "Si -5.781 -3.324 17.552", "Si -5.780 -3.331 8.154", "Si -3.855 -2.220 8.913", "Si -3.855 -2.217 11.267", "Si -1.931 -1.105 12.054", "Si -1.931 -1.103 14.410", "Si 1.918 -9.993 15.196", "Si 1.918 -9.991 17.552", "Si 1.920 -9.999 8.154", "Si -3.855 -8.887 8.914", "Si -3.855 -8.884 11.268", "Si -1.930 -7.773 12.054", "Si -1.931 -7.771 14.411", "Si -0.006 -6.659 15.197", "Si -0.006 -6.657 17.554", "Si -1.930 -9.999 8.154", "Si -0.005 -8.887 8.913", "Si -0.006 -8.884 11.267", "Si -5.780 -7.773 12.054", "Si -5.781 -7.771 14.411", "Si -3.856 -6.659 15.196", "Si -3.857 -6.657 17.553", "H -0.006 -6.665 6.658", "H -1.930 -3.330 6.659", "H -3.855 -6.665 6.659", "H -5.780 -3.330 6.659", "H 1.920 -9.999 6.659", "H -1.930 -9.998 6.659", "Si -0.007 -2.213 18.335", "Si -0.007 -2.211 20.691", "Si -5.782 -1.100 21.475", "Si -5.783 -1.098 23.829", "Si -1.934 -9.987 24.609", "Si -3.859 0.017 26.961", "Si -0.009 -8.883 27.745", "Si -0.007 -8.888 30.096", "Si -5.790 -7.765 30.860", "Si -0.007 -8.880 18.340", "Si -0.007 -8.877 20.697", "Si -5.781 -7.766 21.483", "Si -5.781 -7.764 23.841", "Si -3.858 -6.650 24.629", "Si -3.860 -6.646 26.989", "Si -1.929 -5.539 27.772", "Si -1.928 -5.534 30.131", "Si -0.015 -4.424 30.956", "Si -3.856 -2.213 18.337", "Si -3.856 -2.211 20.693", "Si -1.932 -1.100 21.478", "Si -1.931 -1.098 23.834", "Si -0.006 0.011 24.619", "Si -7.705 0.010 26.975", "Si -3.856 -8.876 27.752", "Si -3.856 -8.872 30.104", "Si -1.924 -7.774 30.879", "Si -3.857 -8.879 18.337", "Si -3.857 -8.877 20.694", "Si -1.933 -7.765 21.480", "Si -1.935 -7.761 23.836", "Si -0.009 -6.653 24.622", "Si -0.009 -6.652 26.977", "Si -5.791 -5.534 27.767", "Si -5.798 -5.528 30.123", "Si -3.863 -4.413 30.875", "Si -5.781 -5.546 18.341", "Si -5.781 -5.543 20.699", "Si -3.856 -4.431 21.485", "Si -3.855 -4.427 23.844", "Si -1.930 -3.316 24.634", "Si -1.928 -3.311 26.996", "Si -0.001 -2.203 27.791", "Si 0.007 -2.201 30.159", "Si -5.771 -1.068 30.950", "Si -1.932 -5.545 18.338", "Si -1.932 -5.542 20.696", "Si -0.008 -4.431 21.483", "Si -0.008 -4.428 23.841", "Si -5.782 -3.316 24.626", "Si -5.782 -3.312 26.984", "Si -3.859 -2.195 27.767", "Si -3.859 -2.186 30.125", "Si -1.927 -1.097 30.925", "Si -5.801 -7.776 33.199", "Si -3.868 -6.656 33.911", "Si -3.857 -6.577 36.228", "Si -1.872 -5.680 37.108", "Si -0.029 -4.421 33.334", "Si -5.776 -3.291 34.052", "Si -5.753 -3.205 36.405", "Si -3.885 -2.168 37.517", "Si -1.915 -7.768 33.229", "Si -0.003 -6.677 34.039", "Si 0.045 -6.886 36.400", "Si -5.829 -5.513 37.041", "Si -3.883 -4.418 33.216", "Si -1.994 -3.340 34.101", "Si -1.947 -3.312 36.483", "Si -0.010 -2.070 37.088", "Si -5.779 -1.058 33.327", "Si -3.814 0.030 34.095", "Si -3.523 0.196 36.446", "B 0.146 -8.841 37.199", "Si -1.918 -1.111 33.295", "Si -5.798 -9.954 34.090", "Si -5.847 -9.790 36.460", "Si -3.758 -8.753 37.074", "Ti -0.579 -0.331 39.463", "Ti -2.728 -4.406 39.154", "Si -2.679 -1.874 39.693", "Si -5.140 -3.679 39.637", "Si -0.512 -2.926 39.222", "Si -5.859 -1.142 39.311", "Ti -2.625 -8.355 41.708", "Ti -6.644 -2.589 41.310", "Si -4.847 -9.995 41.810", "Si -1.316 -1.672 41.796", "Si -4.404 -0.919 41.284", "Si -0.208 -9.230 41.292", "Ti 1.185 -6.414 44.046", "Ti -2.870 -0.619 43.544", "Si -1.040 -8.058 44.079", "Si -3.335 -9.758 44.016", "Si 1.275 -8.970 43.512", "Si -4.124 -7.320 43.566", "Ti 0.371 -5.317 39.544", "Ti -1.797 -9.602 38.947", "Si -1.839 -6.880 39.538", "Si -4.181 -8.676 39.428", "Si 0.291 -7.924 39.069", "Si -4.870 -6.025 39.173", "Ti -3.534 -3.340 41.782", "Ti -5.698 -7.581 41.150", "Si -5.769 -5.010 41.865", "Si -0.395 -6.690 41.730", "Si -3.429 -5.906 41.296", "Si -1.145 -4.250 41.396", "Ti 0.229 -1.392 44.051", "Ti -1.892 -5.629 43.558", "Si -2.003 -3.051 44.102", "Si -4.296 -4.767 44.023", "Si 0.316 -3.972 43.538", "Si -5.079 -2.301 43.594", "Ti -2.742 -4.477 46.312", "Ti -4.871 -8.697 45.802", "Si -4.969 -6.130 46.365", "Si 0.441 -7.811 46.279", "Si -2.663 -7.048 45.757", "Si -0.349 -5.359 45.846", "Ti -6.670 -2.546 48.574", "Ti -1.094 -6.765 48.062", "Si -1.200 -4.194 48.610", "Si -3.480 -5.866 48.548", "Si -6.567 -5.117 48.043", "Si -4.275 -3.417 48.097", "Ti -2.898 -0.590 50.856", "Ti -5.015 -4.822 50.360", "Si -5.061 -2.253 50.896", "Si 0.283 -3.977 50.810", "Si -2.790 -3.170 50.311", "Si -0.483 -1.495 50.406", "Ti -4.902 -8.685 53.062", "Ti -1.255 -2.908 52.556", "Si -1.350 -0.335 53.104", "Si -3.643 -2.025 53.033", "Si -6.732 -1.256 52.513", "Si -2.514 -9.568 52.584", "Ti -1.778 -9.473 46.307", "Ti -5.826 -3.694 45.818", "Si -5.925 -1.122 46.363", "Si -0.513 -2.815 46.291", "Si -3.608 -2.043 45.773", "Si -1.315 -0.356 45.837", "Ti -5.709 -7.548 48.575", "Ti -2.054 -1.762 48.064", "Si -0.239 -9.193 48.609", "Si -4.443 -0.862 48.548", "Si -7.530 -0.113 48.038", "Si -3.319 -8.420 48.091", "Ti -1.937 -5.595 50.855", "Ti -4.054 -9.822 50.361", "Si -4.099 -7.256 50.894", "Si 1.242 -8.980 50.807", "Si -1.827 -8.171 50.309", "Si 0.480 -6.495 50.409", "Ti -5.864 -3.684 53.062", "Ti -0.293 -7.909 52.556", "Si -0.388 -5.336 53.104", "Si -2.681 -7.026 53.033", "Si -5.769 -6.257 52.513", "Si -3.476 -4.567 52.584"]}, "notes_on_the_results": {"warnings": ["In r²SCAN a site in the second atomic layer of Si is only 0.05 eV over the interface's lowest and gives a shift of +0.23 eV, so the shift hangs on which is taken.", "On some of the other sites r²SCAN's Fermi level reaches a band edge, which limits their shifts.", "In r²SCAN a site about halfway to the interior of Si differs from the like site there by −0.20 eV, so that reference depends on its depth or its neighbours.", "In r²SCAN the segregation energy from Si changes by +0.20 eV at the lower density, so the main value isn't a lone dopant's.", "Inside C54-TiSi₂, r²SCAN puts B 1.48 eV lower as an interstitial, so the main value from there isn't counted from its lowest site."]}, "run_times": ["r²SCAN relaxation in our DFT code, 33 runs (210 to 211 atoms): 203 to 689 s each on 16 vCPUs (AMD EPYC, Intel Xeon).", "search of the dopant's sites with the learned potential PET-MAD (210 atoms): 1,279 s on 16 vCPUs (AMD EPYC).", "r²SCAN single point in our DFT code, 28 runs (2 to 211 atoms): 3 to 617 s each on 16 vCPUs (AMD EPYC, Intel Xeon).", "HSE06 single point in our DFT code, 6 runs (210 atoms): 503 to 1,317 s each on 60 vCPUs (Intel Xeon).", "HSE06 single point in our DFT code, 6 runs (210 atoms): 208 to 317 s each on 32 vCPUs (AMD EPYC).", "r²SCAN relaxation in our DFT code, 5 runs (630 atoms): 1,373 to 2,558 s each on 60 vCPUs (Intel Xeon).", "run in our DFT code that needed a larger machine (630 atoms): 1,715 s on 60 vCPUs (Intel Xeon).", "r²SCAN single point in our DFT code, 5 runs (630 atoms): 330 to 1,063 s each on 60 vCPUs (AMD EPYC, Intel Xeon).", "r²SCAN band edges of a bulk crystal in our DFT code, 2 runs (2 atoms): 5 s each on 16 vCPUs (AMD EPYC).", "HSE06 band edges of a bulk crystal in our DFT code (2 atoms): 7 s on 16 vCPUs (AMD EPYC)."]}